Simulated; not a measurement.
{"formula": "CsErZnSe3", "space_group": "Cmcm", "property": "effective masses", "method": {"name": "r²SCAN+rVV10 without spin–orbit coupling or phonons, as the bare bands' conductivity masses, averaged over each edge's carriers at 300 K", "program": "Our DFT code and BoltzTraP2 26.3.1", "known_error": "We have no test with 4f electrons in the core, and in our tests against HSE06 with spin–orbit coupling, r²SCAN's mean masses were 8% off for the electrons of 12 semiconductors and 13% off for the holes of nine, which were mostly too light."}, "notes": ["A carrier's mass is the harmonic mean over directions.", "The distance to the next band is the least at one k-point, among the states within 0.1 eV of the edge.", "Real 4f levels, which are left out, can lie within the gap, and then take the place of a band edge.", "Coordinates of k are in the reciprocal axes of the conventional cell.", "The remaining notes are on the crystal's structure and ground state.", "Er is calculated as trivalent, with its 4f electrons held in the core, so their moment and levels are left out. Its PAW file is pslibrary's, regenerated with an added f projector that was set by agreement with VASP.", "The gap in r²SCAN+rVV10 is usually too narrow, but the 4f levels that are left out, above all Pr's and Tb's, can really lie inside a wide gap, and make the real one narrower still."], "structure": {"cell": {"a": 4.092, "b": 15.799, "c": 10.8}, "sites": [["Cs", "4c", 0, 0.2587, 0.25], ["Er", "4a", 0, 0, 0], ["Zn", "4c", 0, 0.5407, 0.25], ["Se", "4c", 0, 0.946, 0.25], ["Se", "8f", 0, 0.3817, 0.5564]], "relaxed_in": "r²SCAN+rVV10", "starting_structure": "a measured one from the Crystallography Open Database"}, "values": {"electron_mass_mₑ": 0.57, "electron_masses_by_direction_mₑ": {"along a": 0.25, "along c": 1.3, "along b": 2.2}, "electron_density_of_states_mass_mₑ": 0.84, "effective_density_of_conduction_states_at_300_K_per_cm3": 1.9e+19, "conduction_bottom_at": "zone-boundary point k = (0, 1, 0)", "distance_to_the_next_conduction_band_eV": 0.27, "hole_mass_mₑ": 0.65, "hole_masses_by_direction_mₑ": {"along a": 0.26, "along c": 1.9, "along b": 4.6}, "hole_density_of_states_mass_mₑ": 1.1, "effective_density_of_valence_states_at_300_K_per_cm3": 3e+19, "valence_top_at": "Γ", "distance_to_the_next_valence_band_eV": 0.07}, "ground_state": {"method": "r²SCAN+rVV10", "program": "our DFT code", "energy_above_hull_meV_per_atom": 0, "magnetic_order_without_4f_moments": "none"}, "run_times": {"this_property": ["Our DFT code, r²SCAN+rVV10 single point with band energies, 6 runs (12 atoms, 48 k-points): from 7 s (bands at 34 k-points) to 21 s (bands at 320 k-points) on 16 vCPUs (AMD EPYC), summing to 99 s.", "BoltzTraP2, band interpolation and Boltzmann transport (12 atoms, 6 bands, 643 irreducible k-points): 12 s on 4 vCPUs (AMD EPYC).", "Together these used 27 vCPU-minutes."]}}